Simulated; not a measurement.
{"material": "amorphous Al₂Ca₂O₅ on GaN", "family": "amorphous insulators on GaN and silicon carbide", "design": {"channel": "GaN", "host": "Al", "guest": "Ca", "share": 0.5, "nitrogen": 0}, "what": "band alignment of amorphous Al₂Ca₂O₅ on GaN(0001)", "method": "The line-up is the mean of 10 stacks in r²SCAN, and the insulator's edges are the median of 6 vibrating cells in dielectric-dependent PBE0. All were quenched with the learned potential PET-MAD. The channel's edges are HSE06's, with spin–orbit coupling. The code is our DFT code, but for the channel's lattice and spin–orbit shift and the permittivity, which are VASP's. The interfaces are abrupt, with no interlayer. A stack has a gap if r²SCAN gives it over 0.3 eV at its one k-point. The others are averaged in, and the barriers are unsound if they are the majority. VASP is version 6.6.1, in our patched build r9 for the channel, and our patched build r10 for the permittivity. Stacks and cells of the glass are tested by their structures, with limits of our own, and those that fail are left out of the means. A stack fails if no chain of bonds leads through its insulator, if it holds a molecule of N₂, or if it partly crystallised. A cell of the glass fails for either of the last two reasons, and also counts as partly crystallised if neighbouring cations' bond-order vectors q₆ overlap by over 0.5 on average. One with a bond between two anions is also run in r²SCAN on 2×2×2 k-points, and fails unless it has a gap of at least 0.5 eV there. Any that fail several tests are counted under only one. The method's own check against measurements was made without these tests. PET-MAD gives forces in two ways, as the gradient of its energy and by a quicker direct prediction, which needn't agree with it. The glass alone was quenched with the gradient. The stacks, and the glasses in the method's own check against measurements, were quenched with the direct forces. On average, the middles of the stacks' films are 88% as dense as the glass. The optical permittivity is from r²SCAN in VASP.", "check_against_measurements": {"summary": "Barriers for holes were compared with 18 photoemission values from three groups, mostly of simple oxides on GaN. A change of insulator within one group's values was 0.63 eV off, against 1.03 eV for predicting no change, but among the metal oxides alone it was hardly better than predicting no change. Barriers for electrons failed the same check (1.6 eV off, no better than no change), and oxynitrides, the interface's own dipole and the other properties are unchecked.", "properties": {"barrier for holes": {"bar": "missed, with an error in a change of 0.63 eV, where 0.5 was allowed and predicting no change gives 1.03", "least_change_taken_as_resolved": "0.65 eV"}}, "failed": {"barrier for electrons": "an error in a change of 1.63 eV, against a bar of 0.50 and 1.60 for predicting no change"}}, "known_limit": "Against 12 measured cases on GaN and SiC, ten of this method's conduction edges were within about 0.8 eV, as often high as low. MgO's was about 3 eV too low, and that of an oxide of Al and Ti 1.5 eV too high. So a change in the barrier for electrons between insulators was no better than predicting none.", "caveats": ["By our own rule, a cell is partly crystallised if its cations' strongest Bragg peak is over half a perfect crystal's. Glassy ones have 0.15 to 0.4 of it, and some lie between.", "The hybrid's gaps of these glasses can miss those of real films by about 2 eV either way. Silica's is 9.9 eV against a measured 8.9 (Afanas'ev and Stesmans, 2000), and MgO's barriers on GaN are 2.3 eV for holes and 0.1 for electrons, against a measured 1.2 and 2.8 (Supardan and colleagues, 2019)."], "against_photoemission": "This very pair wasn't compared. In the check's Al₂O₃ on GaN, the insulator's conduction edge over the channel's valence edge is 0.13 eV above the median of 3 series of measurements (whose values span 0.8 eV), and the barrier for holes is within 0.1 eV of the median of 2 series of measurements (whose values span 0.8 eV). In the check's Al₀.₆₄Ti₀.₃₆O₁.₆₈ on GaN, the insulator's conduction edge over the channel's valence edge is 1.55 eV above one group's measured value, and the barrier for holes is 0.66 eV above one group's measured value. This design may miss by another amount.", "percent_of_stacks_with_a_gap": 100.0, "channel_gap_ev": 3.154, "values": {"electron_barrier_ev": 1.909, "hole_barrier_ev": 1.262, "insulator_gap_ev": 6.326, "density_g_cm3": 2.852, "optical_permittivity": 2.837}, "standard_errors_of_sampling": {"electron_barrier_ev": 0.134, "hole_barrier_ev": 0.132, "insulator_gap_ev": 0.092, "density_g_cm3": 0.026, "optical_permittivity": 0.016}, "tests_of_the_structures": {"stacks": {"calculated": 10, "passed": 10}, "cells_of_the_glass": {"calculated": 6, "passed": 6}}, "definitions": "The barrier for holes is the channel's valence edge less the insulator's, and that for electrons is the insulator's conduction edge less the channel's. By our own rule, the glass's valence edge passes over one filled level for every 20 anions, which in oxides usually puts it 0.2 to 0.7 eV under the highest, and with nitrogen can put it further. Its conduction edge passes over up to as many empty levels that are spread over fewer than ten atoms.", "run_times": ["r²SCAN and HSE06 on the channel's crystal in our DFT code (4 atoms): 11 s on 16 vCPUs (Intel Xeon).", "melt and quench of the insulator on the channel with PET-MAD, 10 runs (303 atoms): 1,383 to 2,163 s each on 16 vCPUs (AMD EPYC, Intel Xeon).", "r²SCAN relaxation of the stack in our DFT code, 10 runs (393 atoms): 383 to 1,047 s each on 16 vCPUs (AMD EPYC, Intel Xeon).", "melt, quench and vibrations of the glass with PET-MAD, on its energy's gradient, 6 runs (117 atoms): 3,481 to 6,362 s each on 4 vCPUs (AMD EPYC).", "r²SCAN relaxation of the glass in our DFT code, 6 runs (117 atoms): 161 to 256 s each on 16 vCPUs (AMD EPYC, Intel Xeon).", "levels of the glass in our DFT code, once with HSE06 and twice with dielectric-dependent PBE0, 6 runs (117 atoms): 196 to 390 s each on 16 vCPUs (AMD EPYC, Intel Xeon)."]}